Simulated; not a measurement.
{"formula": "In2O3", "space_group": "Ia-3", "property": "point defect", "of": {"defect": "Ru on In's site", "site": ["In", "8a", 0, 0, 0]}, "method": {"name": "HSE06 supercell at one k-point, with the atoms relaxed from where r²SCAN left them after a search in PBEsol, and corrected for its size, with r²SCAN's changes of energy in a larger supercell of 160 atoms", "program": "VASP 6.6.1, with our DFT code for the band gap and the permittivities, and pydefect 0.10.1 for the correction", "known_error": "Twelve levels of V to Ni in five semiconductors, none an oxide or halide, lay 0.2 eV too near the valence band on average and up to 0.75; those tests had no larger supercell, no relaxation in the hybrid and no 4d or 5d guest. This method failed a later check on impurities of many sorts, though it would have passed without the cases in Ge. It missed 11 of 52 measured levels, and we allowed at most a fifth. With each missed one put at a band edge, it was off by 17% of the gap on average, and a guess of mid-gap by 24%. That leaves out 54 more, which it hadn't settled or hadn't been run for. Of the 33 in hosts other than Ge it missed 2, and was off by 9%, against that guess's 24%."}, "notes": ["Where Ru has a partly filled d or f shell, its levels are less sure, since its starting structures and spins come from semilocal functionals, and a hybrid too can misplace such a shell.", "Each charge's spin was chosen at a k-point that splits degenerate levels, and in PBEsol unless another came close there, so a higher one may be the true one. Only the nearest neighbours are listed, so longer bonds may be left out. An element's sites are numbered in the order in which the structure lists them.", "The remaining notes are on the crystal's structure and ground state.", "The gap of an oxide of Zn, Cd, In or tetravalent Sn in r²SCAN is often half the real one."], "caution": "Some of these results are doubtful; see the notes after them.", "structure": {"cell": {"a": 10.158}, "sites": [["In", "8a", 0, 0, 0], ["In", "24d", 0.2839, 0, 0.25], ["O", "48e", 0.0954, 0.1402, 0.6321]], "relaxed_in": "r²SCAN", "starting_structure": "a measured one from the Crystallography Open Database"}, "values": {"host_band_gap_eV": 2.6, "stable_charges": [2, 1, 0], "transition_levels": [{"charges": "+2/+1", "above_valence_band_eV": 1.23, "below_conduction_band_eV": 1.36}, {"charges": "+1/0", "above_valence_band_eV": 2.31, "below_conduction_band_eV": 0.28}], "capture_of_a_carrier": {"charge_before": 2, "captures": "electron", "zero_phonon_line_eV": 1.36, "relaxation_energy_eV": 0.64, "mean_phonon_energy_meV": 73, "huang_rhys_factor": 8.9, "classical_barrier_to_nonradiative_capture_eV": 0.2, "emission_peak_if_radiative_eV": 0.72, "emission_width_at_300_K_eV": 0.54}}, "ground_state": {"method": "r²SCAN", "program": "our DFT code", "energy_above_hull_meV_per_atom": 0, "magnetic_order": "none"}, "notes_on_the_results": {"notes": ["Charges from +3 to −3 were calculated, in a supercell of 80 atoms whose images lie 10.2 Å apart. There, at one mean-value k-point, away from Γ, VASP relaxed 68 defect structures with PBEsol, and then, with r²SCAN, the best at each charge that the defect held. A relaxation stops, often at its first step in the second functional, once it is predicted to gain under 4 meV more in the first or 8 meV in the second, and that gain is counted. One that runs out of steps may have up to 50 meV left. The size correction (after Kumagai and Oba) uses a static permittivity of 10.5. Each of two sites of In had its own search through the charges. The numbers here are for the site In1, on which the defect costs least in PBEsol at a charge of −1.", "VASP then relaxed the perfect cell and seven of the defect's structures in HSE06, on the same lattice. The perfect cell's atoms hardly moved. The valence-band top is the perfect cell's highest level, moved by r²SCAN's step from its k-point to the true top, and the gap of 2.6 eV is HSE06's by our DFT code.", "With r²SCAN, VASP also relaxed the states that are stable or nearly so in a larger supercell, of 160 atoms whose images lie 14.4 Å apart, and corrected them likewise. That changed their energies by −0.05 eV at +2, −0.02 eV at +1 and −0.02 eV at 0. HSE06 wasn't run in that cell, and its energies at those charges are given the same changes.", "As the Fermi level rises through the gap, the defect's charge goes from +2 to +1, then 0. (+2/+1) lies 1.23 eV above the valence-band top and 1.36 eV below the conduction-band bottom. (+1/0) lies 2.31 eV above the valence-band top and 0.28 eV below the conduction-band bottom. No negative state was found to be stable in the gap.", "Counting from the valence-band top, the study from r²SCAN's energies, in the same gap, has (+2/+1) at 1.66 eV; (+1/0) not settled.", "At a charge of 0, with one unpaired electron and 95% of the atoms' spin on one Ru, it has 6 O at 2.09 Å, where In had 6 O at 2.18 Å. At a charge of +1, with two unpaired electrons and 88% of the atoms' spin on one Ru, it has 6 O at 2.02 Å, where In had 6 O at 2.18 Å. At a charge of +2, with three unpaired electrons and 78% of the atoms' spin on one Ru, it has 6 O at 1.97 Å, where In had 6 O at 2.18 Å.", "In HSE06 some of the charge is in a band at a charge of +3 and −3, so those are left out.", "The defect's own relaxation in HSE06 gained 0.02 eV at +2, 0.01 eV at +1, 0.01 eV at 0 and 0.07 eV at −1.", "At a charge of +2 the defect can capture an electron from the conduction-band bottom, which frees 1.36 eV. The atoms then move, by 1.2 amu^½ Å in mass-weighted distance, and give 0.64 eV to phonons, so the emission peaks at 0.72 eV. Of that relaxation, 0.26 eV is the correction for the cell's size, mostly for the ions' polarisation beyond it. The motion and its forces are only those within the cell. By the forces that set off that motion, the phonons' mean energy is 73 meV, and so the Huang–Rhys factor is 8.9. That makes the band 0.51 eV wide at half its height in the cold, and 0.54 eV at 300 K. The two states' parabolas cross 0.20 eV up, which is the classical barrier to capture without light. Any error in HSE06's gap passes into these energies. Stiff modes rule the phonons' mean energy, so the Huang–Rhys factor is a lower bound. This isn't the light of a transition within Ru's own d or f shells, which wasn't calculated. In our one test, HSE06 put the emission of C in GaN 0.6 eV too low.", "The levels on the other site are only for information, and are from r²SCAN's energies in the first supercell, counted from HSE06's valence-band top. On In2 it costs 0.24 eV more in mid-gap, and has (+3/+2) at 0.48 eV; (+2/+1) at 1.70 eV; (+1/0) not settled. So a lower state on another site may have been missed.", "HSE06 often makes so wide a gap too narrow, by a few tenths of an eV or, in the widest, by over 2 eV, so levels may lie further from one edge or both than is given, and one just inside the true gap may be missed.", "The functionals r²SCAN and HSE06 agree that this defect can turn positive (a donor level), and that it is stable at a charge of +2, +1 and 0. A level counts here however deep it is, and needn't dope the crystal. Further charges may be stable in r²SCAN. The one level that can be compared is (+2/+1): r²SCAN and HSE06 put it 64% and 47% of the way up their gaps, and differ by 17% of the gap. Levels that aren't settled in r²SCAN are left out of this comparison, and the functionals may differ more on those. These results aren't independent: the hybrid starts from r²SCAN's structures and spins and tries no other charge, and r²SCAN takes HSE06's band edges. The defect wasn't calculated in DD-RSH-CAM.", "Across a series of dopants on In's site in this crystal, r²SCAN and HSE06 mostly agree on the trend of the levels that both give as values. Among 13 dopants, 40 pairs of those levels have the same charges and lie at least 5% of the gap apart in some functional, and both put 38 of these pairs in the same order. That leaves out any level that one of them doesn't settle, on which they may agree less. On whether a dopant can turn positive, negative, both or neither anywhere in the gap, they agree for 12 of the 14 whose stable charges both give. DD-RSH-CAM has too few of those levels to be compared."]}, "run_times": {"this_property": ["Our DFT code, r²SCAN single point (40 atoms, 3×3×3 k-mesh): 7 s on 4 vCPUs (AMD EPYC).", "Our DFT code, HSE06 single point with band energies (40 atoms, 3×3×3 k-mesh, bands at 4 k-points): 1.7 min on 32 vCPUs (AMD EPYC).", "Our DFT code, r²SCAN single point with band energies (40 atoms, 32 k-points, bands at 4 k-points): 18 s on 4 vCPUs (AMD EPYC).", "Our DFT code, r²SCAN DFPT Γ-point phonons, permittivity and Born charges with their ground state (40 atoms, 3×3×3 k-mesh, further k-points of its own for the field's response): 2.6 min on 16 vCPUs (AMD EPYC).", "pydefect, finite-size charge corrections, 86 runs: 2 to 6 s each on 4 vCPUs, summing to 5.0 min.", "Its runs, timed or not, include those on the perfect crystal, and the semilocal search for the defect's structures."]}}